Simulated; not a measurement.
{"series": "XPS lines: F on the dangling bonds in a stack of Al₂O₃ on Ge(001)", "what_changes": "the site. The atom with the hole differs too, as each member says", "about": "These values are gathered from the members' own records, and the series may have further members that aren't given here. A pair of members is compared in the methods that have both. The methods disagree on it if two put it in opposite orders, each by more than any stated margin, and it's otherwise too close to tell if one is within that margin. Signs are counted likewise. A percentage is null where the mean size is within the margin. Agreement between methods doesn't show that they're right.", "quantities": [{"quantity": "the added atom's F 1s binding energy from the valence edge of Ge, in eV, with the defect in charge 0", "methods_and_checks": ["XPS binding energies by ΔSCF in VASP 6.6.1, with plane waves to 420 eV and PAW potentials, in the screened hybrid HSE06, the meta-GGA r²SCAN and the GGA PBEsol, each self-consistent. A binding energy is the total energy with one core electron taken from one atom, less the ground state's, with the atoms held. The valence electrons relax about the hole. The hole is spherical and has no spin, and the other core electrons are frozen, so there are no multiplets, spin–orbit splittings, satellites or widths. The structures were relaxed beforehand in our DFT code's HSE06. The runs have the one k-point (¼, ¼, ¼). The electron leaves the cell, and the hole's periodic images are removed by this study's own solution of Komsa and Pasquarello's model, with the layers' calculated optical permittivities. That leaves a lone hole at its nearest interface, with the thick layer on each side going on for ever, and with any layer of under 8.5 Å between them as it is. No layer has free carriers. The defect has the lowest form that a search found near its site, from starts that were built by rule or proposed by learned potentials. It's named as it was built, and its bonds show what it became. Only a few of the added and near atoms have a hole. Most near ones were picked for a bond to an added atom or for the largest change of their potential in our DFT code, so they aren't typical. Each charge has the spin that a search for lower electronic states found in our DFT code, and keeps it with the hole. Of the charges that stayed at the defect, those given are up to three that HSE06 has lowest as the Fermi level crosses the gap of Ge, with the one at its top, and the neutral one of a bare O vacancy. None under −4 was tried, and those over +4 only for some impurities and added protons. The defect's own images are removed by that model too, with static permittivities, and its cell is lined up with the clean stack at the far atoms. Each binding energy is calculated as a difference from the same line in a gas, and put on an absolute scale by the measured F 1s at 694.23 eV in HF (as given in Huang, J. Chem. Theory Comput., 20, 7990, 2024). A shift uses no measured value. The valence edge of Ge is its bulk's, at the layer's middle in the clean stack, in each functional's own bands, and a crystal's includes spin–orbit coupling. Its distance from this cell's last filled level is our DFT code's, with r²SCAN's for PBEsol. A measurement from the Fermi level is higher by that level's height over the edge. Against measurements, this study's HSE06 values (r²SCAN's at metals) were off on average by 0.32 eV (28.4%) in 55 shifts of atoms at interfaces or defects (with the right sign in 50 of the 51 of 0.3 eV or more), 0.33 eV (12.1%) in 16 shifts between layers (with the right sign in 16 of the 16 of 0.3 eV or more) and 0.42 eV (42% of a typical shift of 1 eV) in 38 lines counted from another element's or from a metal's Fermi level. Our marks are 25% with nine right signs in ten for each of the first two groups, and 0.5 eV for the third. By those, the first misses. Without GeO₂'s values, whose miss led us to change Ge's PAW file, the first group was 0.29 eV (26.6%) off, and the first misses. 49 more measured values have no calculated one. A measured peak's assignment to a bonding is itself often inferred, and some were measured on another shell, as Ga's and Ge's 3d. As a test of the frozen core, HSE06's shifts between gas molecules were set against all-electron ΔSCF in PySCF: F 1s was, on average over 9 shifts, 0.05 eV (3%) off, mostly too large. Each value is one atom's, in one small model, and atoms of one bonding differ by a few tenths of an eV in a glass. The core is frozen but for the hole."], "members": [{"member": "a dangling bond on Ge, backed by three Ge, with F (built at H104), 0.1 Å into the amorphous Al₂O₃ from interface 1: F243, added, with bonds to one Al and one Ge", "note": "With the defect in charge 0, 4 bonds beyond the defect's own atoms have formed or broken, so the changes include a rearrangement of the stack."}, {"member": "a dangling bond on Ge, backed by three Ge, with F (built at H116), 0.4 Å into the amorphous Al₂O₃ from interface 2: F243, added, with bonds to one Ge", "note": "With the defect in charge 0, the defect has rebonded, and left the site at which it was built.", "HSE06": 683.43, "r²SCAN": 683.72, "PBEsol": 683.88}]}, {"quantity": "the change that the defect makes in an atom's Ge 2p binding energy, in eV, with the defect in charge 0", "methods_and_checks": ["XPS binding energies by ΔSCF in VASP 6.6.1, with plane waves to 420 eV and PAW potentials, in the screened hybrid HSE06, the meta-GGA r²SCAN and the GGA PBEsol, each self-consistent. A binding energy is the total energy with one core electron taken from one atom, less the ground state's, with the atoms held. The valence electrons relax about the hole. The hole is spherical and has no spin, and the other core electrons are frozen, so there are no multiplets, spin–orbit splittings, satellites or widths. The structures were relaxed beforehand in our DFT code's HSE06. The runs have the one k-point (¼, ¼, ¼). The electron leaves the cell, and the hole's periodic images are removed by this study's own solution of Komsa and Pasquarello's model, with the layers' calculated optical permittivities. That leaves a lone hole at its nearest interface, with the thick layer on each side going on for ever, and with any layer of under 8.5 Å between them as it is. No layer has free carriers. The defect has the lowest form that a search found near its site, from starts that were built by rule or proposed by learned potentials. It's named as it was built, and its bonds show what it became. Only a few of the added and near atoms have a hole. Most near ones were picked for a bond to an added atom or for the largest change of their potential in our DFT code, so they aren't typical. Each charge has the spin that a search for lower electronic states found in our DFT code, and keeps it with the hole. Of the charges that stayed at the defect, those given are up to three that HSE06 has lowest as the Fermi level crosses the gap of Ge, with the one at its top, and the neutral one of a bare O vacancy. None under −4 was tried, and those over +4 only for some impurities and added protons. The defect's own images are removed by that model too, with static permittivities, and its cell is lined up with the clean stack at the far atoms. Each binding energy is calculated as a difference from the same line in a gas. A shift uses no measured value. The valence edge of Ge is its bulk's, at the layer's middle in the clean stack, in each functional's own bands, and a crystal's includes spin–orbit coupling. Its distance from this cell's last filled level is our DFT code's, with r²SCAN's for PBEsol. A measurement from the Fermi level is higher by that level's height over the edge. Against measurements, this study's HSE06 values (r²SCAN's at metals) were off on average by 0.32 eV (28.4%) in 55 shifts of atoms at interfaces or defects (with the right sign in 50 of the 51 of 0.3 eV or more), 0.33 eV (12.1%) in 16 shifts between layers (with the right sign in 16 of the 16 of 0.3 eV or more) and 0.42 eV (42% of a typical shift of 1 eV) in 38 lines counted from another element's or from a metal's Fermi level. Our marks are 25% with nine right signs in ten for each of the first two groups, and 0.5 eV for the third. By those, the first misses. Without GeO₂'s values, whose miss led us to change Ge's PAW file, the first group was 0.29 eV (26.6%) off, and the first misses. 49 more measured values have no calculated one. A measured peak's assignment to a bonding is itself often inferred, and some were measured on another shell, as Ga's and Ge's 3d. Of the shifts in the first two groups, Ge's 5 were 0.70 eV (39%) off, too small. As a test of the frozen core, HSE06's shifts between gas molecules were set against all-electron ΔSCF in PySCF: Ge 2p was, on average over 4 shifts, 0.04 eV (1%) too large. Each value is one atom's, in one small model, and atoms of one bonding differ by a few tenths of an eV in a glass. The core is frozen but for the hole."], "members": [{"member": "a dangling bond on Ge, backed by three Ge, with F (built at H104), 0.1 Å into the amorphous Al₂O₃ from interface 1: Ge93, bonded to the added F, with bonds to three Ge, one F and one O", "note": "With the defect in charge 0, 4 bonds beyond the defect's own atoms have formed or broken, so the changes include a rearrangement of the stack.", "PBEsol": 1.0}, {"member": "a dangling bond on Ge, backed by three Ge, with F (built at H116), 0.4 Å into the amorphous Al₂O₃ from interface 2: Ge6, bonded to the added F, with bonds to two Ge, one F and one O", "note": "With the defect in charge 0, the defect has rebonded, and left the site at which it was built.", "HSE06": 0.82, "r²SCAN": 0.75, "PBEsol": 0.63}]}, {"quantity": "the change that the defect makes in an atom's O 1s binding energy, in eV, with the defect in charge 0", "methods_and_checks": ["XPS binding energies by ΔSCF in VASP 6.6.1, with plane waves to 420 eV and PAW potentials, in the screened hybrid HSE06, the meta-GGA r²SCAN and the GGA PBEsol, each self-consistent. A binding energy is the total energy with one core electron taken from one atom, less the ground state's, with the atoms held. The valence electrons relax about the hole. The hole is spherical and has no spin, and the other core electrons are frozen, so there are no multiplets, spin–orbit splittings, satellites or widths. The structures were relaxed beforehand in our DFT code's HSE06. The runs have the one k-point (¼, ¼, ¼). The electron leaves the cell, and the hole's periodic images are removed by this study's own solution of Komsa and Pasquarello's model, with the layers' calculated optical permittivities. That leaves a lone hole at its nearest interface, with the thick layer on each side going on for ever, and with any layer of under 8.5 Å between them as it is. No layer has free carriers. The defect has the lowest form that a search found near its site, from starts that were built by rule or proposed by learned potentials. It's named as it was built, and its bonds show what it became. Only a few of the added and near atoms have a hole. Most near ones were picked for a bond to an added atom or for the largest change of their potential in our DFT code, so they aren't typical. Each charge has the spin that a search for lower electronic states found in our DFT code, and keeps it with the hole. Of the charges that stayed at the defect, those given are up to three that HSE06 has lowest as the Fermi level crosses the gap of Ge, with the one at its top, and the neutral one of a bare O vacancy. None under −4 was tried, and those over +4 only for some impurities and added protons. The defect's own images are removed by that model too, with static permittivities, and its cell is lined up with the clean stack at the far atoms. Each binding energy is calculated as a difference from the same line in a gas, and put on an absolute scale by the measured O 1s at 539.9 eV in H₂O (as given in Huang, J. Chem. Theory Comput., 20, 7990, 2024). A shift uses no measured value. The valence edge of Ge is its bulk's, at the layer's middle in the clean stack, in each functional's own bands, and a crystal's includes spin–orbit coupling. Its distance from this cell's last filled level is our DFT code's, with r²SCAN's for PBEsol. A measurement from the Fermi level is higher by that level's height over the edge. Against measurements, this study's HSE06 values (r²SCAN's at metals) were off on average by 0.32 eV (28.4%) in 55 shifts of atoms at interfaces or defects (with the right sign in 50 of the 51 of 0.3 eV or more), 0.33 eV (12.1%) in 16 shifts between layers (with the right sign in 16 of the 16 of 0.3 eV or more) and 0.42 eV (42% of a typical shift of 1 eV) in 38 lines counted from another element's or from a metal's Fermi level. Our marks are 25% with nine right signs in ten for each of the first two groups, and 0.5 eV for the third. By those, the first misses. Without GeO₂'s values, whose miss led us to change Ge's PAW file, the first group was 0.29 eV (26.6%) off, and the first misses. 49 more measured values have no calculated one. A measured peak's assignment to a bonding is itself often inferred, and some were measured on another shell, as Ga's and Ge's 3d. Of the shifts in the first two groups, O's 12 were 0.50 eV (32.1%) off. As a test of the frozen core, HSE06's shifts between gas molecules were set against all-electron ΔSCF in PySCF: O 1s was, on average over 15 shifts, 0.02 eV (1%) off. Each value is one atom's, in one small model, and atoms of one bonding differ by a few tenths of an eV in a glass. The core is frozen but for the hole."], "members": [{"member": "a dangling bond on Ge, backed by three Ge, with F (built at H104), 0.1 Å into the amorphous Al₂O₃ from interface 1: O189, 2.0 Å from the defect's centre, with bonds to two Al and one Ge", "note": "With the defect in charge 0, 4 bonds beyond the defect's own atoms have formed or broken, so the changes include a rearrangement of the stack."}, {"member": "a dangling bond on Ge, backed by three Ge, with F (built at H116), 0.4 Å into the amorphous Al₂O₃ from interface 2: O137, 2.1 Å from the defect's centre, with bonds to two Al and one Ge", "note": "With the defect in charge 0, the defect has rebonded, and left the site at which it was built.", "HSE06": 0.15, "r²SCAN": 0.15, "PBEsol": 0.09}]}]}